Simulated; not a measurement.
{"formula": "Os2Si3", "space_group": "Pbcn", "property": "self-trapping of a carrier as a small polaron", "of": {"carrier": "electron"}, "method": {"name": "r²SCAN supercell at one k-point, searched from several distortions in PBEsol, with the carrier's self-interaction avoided by taking its energy from an orbital of the distorted, neutral cell and its forces from a run with a twentieth of it", "program": "VASP 6.6.1, with our DFT code for the permittivities", "known_error": "In 34 cases in oxides and halides, of which only three were free holes, it agreed with measurement on whether a carrier traps itself."}, "notes": ["A starting distortion around a single atom was calculated for Os, and for no other element.", "Only a few of the crystal's bonds and sites were distorted, so a trap elsewhere isn't ruled out.", "The values leave out spin–orbit coupling.", "The remaining notes are on the crystal's structure and ground state.", "In an intermetallic compound, boride, carbide or silicide of a transition metal, the gap in r²SCAN can be too wide as well as too narrow."], "caution": "The crystal's structure or ground state is in some doubt; see the notes after the results.", "values": {"trapping_energy_eV": 0.0}, "structure": {"cell": {"a": 11.188, "b": 8.963, "c": 5.591}, "sites": [["Os", "4c", 0, 0.0374, 0.25], ["Os", "4c", 0, 0.577, 0.25], ["Os", "8d", 0.2449, 0.1871, 0.2377], ["Si", "8d", 0.0742, 0.2048, 0.9427], ["Si", "8d", 0.1324, 0.3965, 0.397], ["Si", "8d", 0.1804, 0.0636, 0.5895]], "relaxed_in": "r²SCAN", "starting_structure": "a calculated one from the Materials Project"}, "ground_state": {"method": "r²SCAN", "program": "our DFT code", "energy_above_hull_meV_per_atom": 0, "magnetic_order": "none"}, "notes_on_the_results": {"notes": ["The supercell has 80 atoms, and its images lie 10.6 Å apart. In that cell, at one mean-value k-point, away from Γ, VASP relaxed five starting distortions with PBEsol, in which none bound the electron, and then the likeliest of them with r²SCAN. In r²SCAN, at that k-point, the undistorted cell's lowest empty orbital is 82% on Os and 18% on Si, counting only what lies within spheres about the atoms, which would miss much of it if it is s-like.", "No self-trapped electron was found. From the likeliest starting structure it spread too far to count as localised in both functionals, even when the forces that it exerts on the atoms were artificially increased. So the trapping energy is given as 0. A large polaron, wider than the cell, isn't ruled out.", "The remaining notes are on the crystal's structure and ground state.", "Learned potentials relaxed some other structures of this formula and put them higher, and DFT didn't calculate them, so one may still be lower."]}, "run_times": {"this_property": ["Our DFT code, r²SCAN single point (40 atoms, 16 k-points): 29 s on 4 vCPUs (Intel Xeon).", "Our DFT code, r²SCAN DFPT Γ-point phonons, permittivity and Born charges with their ground state (40 atoms, 54 k-points, 200-point k-mesh for the density and further k-points of its own for the field's response): 5.1 min on 16 vCPUs (AMD EPYC)."]}}